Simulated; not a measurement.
{"formula": "GdCuS2", "space_group": "P2_1/c", "property": "magnetic ground state among collinear orders", "method": {"name": "r²SCAN", "program": "dft", "known_error": "On compounds whose moments are Gd's in our tests, it told rightly whether a magnet has a net moment or is an antiferromagnet in 74 of 88, and gave a net moment to 14 of the 68 antiferromagnets. Its competing phases and elements may have used one too. Put on one zero, their energies agreed within 0.13 meV per atom in nine of ten, but about one magnetic run in fifty ended in another state."}, "notes": ["The moments are spins alone, and a site's is that within a sphere whose radius is about 0.4 of its atom's shortest bond.", "The gap in r²SCAN is typically 20 to 30% too narrow, by our tests."], "caution": "Some of these results are doubtful; see the notes after them.", "values": {"magnetic_order": "antiferromagnetic", "kind_of_order_is_decided_in_this_method": false, "net_moment_μB_per_formula_unit": 0.0, "site_moments_μB": {"Gd": [6.97, -6.97]}, "list_of_orders": [{"order": "spins opposed in all of the Gd–Gd pairs at 3.94 Å, half at 4.31 Å, half at 4.53 Å and half at 5.41 Å", "energy_meV_per_magnetic_atom": -1.2}, {"order": "spins opposed in all of the Gd–Gd pairs at 3.94 Å, none at 4.31 Å, half at 4.53 Å and all at 5.41 Å", "energy_meV_per_magnetic_atom": -1.2}, {"order": "the ground state's order (spins opposed in none of the Gd–Gd pairs at 3.94 Å, all at 4.31 Å, none at 4.53 Å and all at 5.41 Å)", "energy_meV_per_magnetic_atom": -1.1}, {"order": "spins opposed in all of the Gd–Gd pairs at 3.94 Å, none at 4.31 Å, all at 4.53 Å and half at 5.41 Å", "energy_meV_per_magnetic_atom": -1.1}, {"order": "parallel spins", "energy_meV_per_magnetic_atom": 0}]}, "structure": {"cell": {"a": 6.417, "b": 7.047, "c": 6.761, "beta": 97.59}, "sites": [["Gd", "4e", 0.1924, 0.0505, 0.3019], ["Cu", "4e", 0.4188, 0.6579, 0.4464], ["S", "4e", 0.0789, 0.7268, 0.4975], ["S", "4e", 0.412, 0.1153, 0.7209]], "relaxed_in": "r²SCAN", "starting_structure": "a measured one from the Crystallography Open Database"}, "ground_state": {"method": "r²SCAN", "program": "dft", "energy_above_hull_meV_per_atom": 0}, "notes_on_the_results": {"notes": ["By their coarse meshes of k-points, the list's energies can be several meV off.", "Learned potentials relaxed some other structures of this formula and put them higher, and DFT didn't calculate them, so one may still be lower.", "The magnetic order is undecided, since the lowest states are too close to rank with confidence. One of them has a net moment of 3.5 μB per formula unit, and the values are for another. Spins are parallel out to 3.94 Å, and opposed in all of the Gd–Gd pairs at 4.31 Å and in all at 4.40 Å. The spins form alternating (101) layers, 2.2 Å apart. The pairs that S bridges at over 140° are Gd–S–Gd at 5.41 Å (146 to 148°), all opposed.", "This is the lowest state found from 13 collinear starts. The list's distances and energies, per Gd, are from rougher runs with fewer k-points, on the structure relaxed from parallel spins. With the full k-points, and relaxed only where that promised a gain, this state lies 1.1 meV per Gd below parallel spins. Relaxing this order promised next to no gain, so its structure is the one to which the parallel start relaxed. The order that is lowest in the list has no final run to set against this one, so the pattern of the opposed spins is in doubt. The gap depends on the order: in r²SCAN and on the same k-points, another state, with a net moment of 3.5 μB per formula unit, has a gap that is 0.09 eV narrower. In the rougher runs, an opposed order at −0.7 meV per Gd has a gap in r²SCAN that is 0.18 eV wider than parallel spins'. The list leaves out further states, from −1.0 up."]}}